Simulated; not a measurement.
{"formula": "Ca2ZnSnF8", "space_group": "P2/m", "property": "large polarons", "method": {"name": "r²SCAN, by Fröhlich's model and Feynman's solution of it, from the band masses, the Born charges and the vibrations at Γ", "program": "dft", "known_error": "In our tests on six simple semiconductors and halides, the electrons' coupling lay within 20% of the value that follows from measurements in five (listed by Devreese, arXiv:cond-mat/0004497) and was half of it in CuCl (whose measured phonon we took from memory), and holes, edges of d or f bands and compounds of Pb, Bi or Po weren't tested."}, "notes": ["Spin–orbit coupling is left out. Where an edge is made of the levels of Sn, other than s levels, it can change that carrier's mass severalfold, and the other values change with the mass.", "Masses are in electron masses, at the polar phonons' energy from each band edge, and α is the Fröhlich coupling. The model leaves out short-range forces, which can trap a carrier whatever its α.", "Here k is in the reciprocal vectors of the cell that is given.", "The remaining notes are on the crystal's structure and ground state.", "The gap of a halide in r²SCAN is typically 25 to 35% too narrow, by our tests."], "caution": "Some of these results are doubtful; see the notes after them.", "values": {"electron_frohlich_coupling": null, "electron_polaron_binding_meV": null, "electron_polaron_mass_m_e": null, "hole_frohlich_coupling": null, "hole_polaron_binding_meV": null, "hole_polaron_mass_m_e": null, "mean_longitudinal_polar_phonon_meV": null}, "structure": {"cell": {"a": 3.99, "b": 7.558, "c": 5.386, "beta": 95.33}, "sites": [["Ca", "2i", 0, 0.2359, 0], ["Zn", "1g", 0.5, 0, 0.5], ["Sn", "1h", 0.5, 0.5, 0.5], ["F", "2m", 0.0674, 0, 0.2678], ["F", "2n", 0.0079, 0.5, 0.7663], ["F", "4o", 0.4597, 0.2233, 0.7468]], "relaxed_in": "r²SCAN", "starting_structure": "a calculated one from the Alexandria database"}, "ground_state": {"method": "r²SCAN", "program": "dft", "energy_above_hull_meV_per_atom": 101, "magnetic_order": "none"}, "notes_on_the_results": {"notes": ["A vibration at Γ is imaginary, at 66i cm⁻¹, so the crystal would distort. That vibration's kinetic energy is 49% Sn and 46% F.", "ε∞ is 2.69. What follows is for the undistorted crystal, and leaves out any vibration that stays imaginary with the long wave's own field. By the others, 1/ε∞ − 1/ε₀, as a mean over directions, is 0.358. The longitudinal polar modes that screen most lie between 14 and 56 meV. One mean stands for them only roughly. Of all this, only ε∞ counts as a value.", "Electrons, at the zone-boundary point k = (0, 0, 0.5): the conductivity mass is 0.71, and α uses ⟨√m⟩² = 0.73. Summed over the polar modes, α is 5.83, and with a mean phonon of 40 meV the length √(ħ/2mω) is 11.4 Å. The polaron is bound by 260 meV, and its mass is 4.9. The polaron's binding and mass are unsure, since so strongly coupled a carrier may well trap itself and hop, which a large polaron's model doesn't describe. Another valley at the zone-boundary point k = (0, 0.5, 0), 0.10 eV further from the gap, is left out. None of these numbers for the electrons counts as a value, since the crystal would distort.", "Holes, at the zone-boundary point k = (0.5, 0, −0.5): the conductivity mass is 2.8, and α uses ⟨√m⟩² = 3.8. Summed over the polar modes, α is 13.09, and with a mean phonon of 41 meV the length √(ħ/2mω) is 5.0 Å. The polaron is bound by 856 meV, and its mass is 6900. With the band's anisotropy, the coupling is taken to add to the polaron's mass as α = 19.42 would in a round band. By direction and band, the masses run from about 1.4 to 73 or more, so one mass stands for them only roughly. The polaron's binding and mass are unsure, since so strongly coupled a carrier may well trap itself and hop, which a large polaron's model doesn't describe. None of these numbers for the holes counts as a value, since the crystal would distort."]}, "run_times": {"this_property": ["r²SCAN DFPT Γ-point phonons, permittivity and Born charges with their ground state (12 atoms, 60 k-points, further k-points of its own for the field's response): 26 s on 16 vCPUs (Intel Xeon).", "r²SCAN single point with band energies, 2 runs (12 atoms, 60 k-points, bands at 105 k-points): 8 to 9 s each on 16 vCPUs (Intel Xeon).", "r²SCAN single point with band energies, 3 runs (12 atoms, 60 k-points, bands at 5 k-points): 9 to 12 s each on 4 vCPUs (Intel Xeon), summing to 31 s.", "Together these used 14 vCPU-minutes."]}}